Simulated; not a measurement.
{"formula": "Fe2ZnAl", "space_group": "P4/mmm", "property": "magnetic moments under pressure", "method": {"name": "r²SCAN, from cells of slightly less and more volume with the shape and atoms relaxed, at 0 K", "program": "dft", "known_error": "In our tests of r²SCAN on three strongly magnetic metals, the net moment's fall with pressure was within 12% of the measured one in two of them, but three times too small in YFe₂, and in 29 crystals whose d ln m/d ln V was 1 or more, another meta-GGA found no magnetic order in half, and typically differed by a factor of two in the rest."}, "notes": ["The remaining notes are on the crystal's structure and ground state.", "r²SCAN puts the magnetic metals Cr, Fe and Co too low in energy beside many of their compounds, so one that has been made can seem unstable, most of all where that element is among its competing phases.", "r²SCAN can give a metal moments that are too large, or that the real one lacks, and can choose the wrong order."], "caution": "Some of these results are doubtful; see the notes after them.", "structure": {"cell": {"a": 3.643, "c": 3.832}, "sites": [["Fe", "2e", 0, 0.5, 0.5], ["Zn", "1a", 0, 0, 0], ["Al", "1c", 0.5, 0.5, 0]], "relaxed_in": "r²SCAN", "starting_structure": "a calculated one from the Alexandria database"}, "values": {"log_moment_slope_with_log_volume": 0.7, "hydrostatic_bulk_modulus_GPa": 137}, "ground_state": {"method": "r²SCAN", "program": "dft", "energy_above_hull_meV_per_atom": 35, "magnetic_order": "antiferromagnetic"}, "notes_on_the_results": {"notes": ["With 2% less and more volume (steps of 0.02 in ln V), and the shape and atoms relaxed, in the same magnetic order, the pressure changes by +2.86 and −2.62 GPa, which is a bulk modulus of 137 GPa. Each 1% of volume changes a by 0.32% and c by 0.35%.", "The integral of the spin density's size, which is 1.46 μB per atom, changes by −1.42% when squeezed and by +1.39% when stretched, so d ln m/d ln V is 0.70.", "In this method a strain lowers the structure's energy, so it is mechanically unstable, and these results are for it with its symmetry kept."]}, "run_times": {"this_property": ["r²SCAN relaxation in a fixed cell, 7 runs (8 atoms, 968 k-points, spin-polarised, 1 step): 10 to 17 s each on 16 vCPUs (Intel Xeon), summing to 81 s."]}}